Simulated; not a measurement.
{"formula": "KTcO4", "space_group": "I4_1/a", "property": "point defect", "of": {"defect": "W on Tc's site"}, "method": {"name": "HSE06 supercell at one k-point, with the atoms held where r²SCAN left them after a search in PBEsol, and corrected for its size", "program": "VASP 6.6.1, with our DFT code for the band gap and the permittivities, and pydefect 0.10.1 for the correction", "known_error": "Only two deep acceptors' levels were checked, which were 0.06 and 0.13 eV deeper than measured; it binds localised holes less deeply than our study in r²SCAN, by up to 2 eV in the widest gaps."}, "notes": ["Charges from +3 to −1 were calculated, in a supercell of 60 atoms whose images lie 10.9 Å apart. There, at one mean-value k-point, away from Γ, VASP relaxed 20 defect structures with PBEsol, and then, with r²SCAN, the best at each charge that the defect held. A relaxation stops, often at its first step in the second functional, once it is predicted to gain under 4 meV more in the first or 8 meV in the second, and that gain is counted. One that runs out of steps may have up to 50 meV left. The size correction (after Kumagai and Oba) uses a static permittivity of 4.8 to 5.6 by axis.", "VASP then ran HSE06 on four of the defect's structures and on the perfect cell, with the atoms held. Those are the states that were stable in r²SCAN or might become so, with any other spin that lay lowest in PBEsol but that neither of the two could hold, and the hybrid hasn't tested any other charge. The valence-band top is the perfect cell's highest level, moved by r²SCAN's step from its k-point to the true top, and the gap of 4.8 eV is HSE06's by our DFT code.", "Where W has a partly filled d or f shell, its levels are less sure, since its structures and spins come from semilocal functionals, and a hybrid too can misplace such a shell.", "This W has no valence electron left to give once the defect's charge is −1, so at +1 the further holes are on the host's atoms. Only the nearest neighbours are listed, so longer bonds may be left out.", "Spin–orbit coupling is left out, though it is strong in the 5d shell of W, so any level or spin that involves that shell is less sure.", "The remaining notes are on the crystal's structure and ground state.", "The gap in r²SCAN is typically 20 to 30% too narrow, by our tests."], "caution": "Some of these results are doubtful; see the notes after them.", "values": {"host_band_gap_eV": 4.77, "stable_charges": [1, -1], "further_charges_may_be_stable": true, "transition_levels": [{"charges": "+1/-1", "above_valence_band_eV": 1.95, "below_conduction_band_eV": 2.82}]}, "structure": {"origin_choice": 2, "cell": {"a": 5.657, "c": 12.62}, "sites": [["K", "4a", 0, 0.25, 0.125], ["Tc", "4b", 0, 0.25, 0.625], ["O", "16f", 0.1198, 0.0314, 0.7024]], "relaxed_in": "r²SCAN", "starting_structure": "a calculated one from the Materials Project"}, "ground_state": {"method": "r²SCAN", "program": "our DFT code", "energy_above_hull_meV_per_atom": 0, "magnetic_order": "none"}, "notes_on_the_results": {"notes": ["A charge of +2 isn't counted, since in r²SCAN the last carrier at +2 lies on the host, and is repelled by the defect.", "As the Fermi level rises through the gap, the defect's charge seems to go from +2 to +1, then −1. (+2/+1) isn't settled, and came out 0.40 eV above the valence-band top and 4.37 eV below the conduction-band bottom. (+1/−1) lies 1.95 eV above the valence-band top and 2.82 eV below the conduction-band bottom. It takes more than one electron at once, but there the charge 0 lies 0.03 eV higher, so near that a negative U isn't shown.", "Counting from the valence-band top, the study from r²SCAN's energies, in the same gap, has (+2/+1) at 0.40 eV; (+1/0) unsettled at 0.95 eV; (0/−1) at 2.69 eV. That study's energy at a charge of 0 isn't plain r²SCAN's, whose self-interaction tends to spread a carrier. The trapped hole's energy is taken from its orbital, as calculated in the same structure without that carrier. Not all of that study's levels are settled.", "At a charge of −1, it has 4 O at 1.79 Å, where Tc had 4 O at 1.72 Å. At a charge of +1, it has 5 O at 1.75 to 2.13 Å, where Tc had 4 O at 1.72 Å, and lies 0.7 Å off the site, and 3 O atoms have moved 0.9 to 1.1 Å off their sites, and two O have formed a bond of 1.48 Å. At a charge of +2, with one unpaired electron and 88% of the atoms' spin on two O, it has 6 O at 1.72 to 2.09 Å, where Tc had 4 O at 1.72 Å, and lies 0.7 Å off the site, and 2 O atoms have moved 1.2 to 1.3 Å off their sites, and two O have formed a bond of 1.35 Å.", "At a charge of 0, HSE06 leaves a force of 1.6 eV/Å, net of any in the perfect cell, on an atom of a localised state that misses being stable by 0.03 eV, so that state might gain up to some tenths of an eV by relaxing. With self-interaction taken out, the study in r²SCAN traps a hole 2.69 eV from the valence-band top, at a charge of 0. Methods can differ by half an eV or more on such a carrier, even on one structure.", "HSE06 often makes so wide a gap too narrow, by a few tenths of an eV or, in the widest, by over 2 eV, so levels may lie further from one edge or both than is given, and one just inside the true gap may be missed.", "The remaining notes are on the crystal's structure and ground state.", "Learned potentials relaxed some other structures of this formula and put them higher, and DFT didn't calculate them, so one may still be lower."]}, "run_times": {"this_property": ["Our DFT code, r²SCAN single point (12 atoms, 4×4×4 k-mesh): 7 s on 4 vCPUs (AMD EPYC).", "Our DFT code, HSE06 single point (12 atoms, 32 k-points): 39 s on 16 vCPUs (AMD EPYC).", "Our DFT code, r²SCAN single point with band energies (12 atoms, 5×5×5 k-mesh, bands at 4 k-points): 7 s on 4 vCPUs (AMD EPYC).", "Our DFT code, r²SCAN DFPT Γ-point phonons, permittivity and Born charges with their ground state (12 atoms, 4×4×4 k-mesh, further k-points of its own for the field's response): 20 s on 16 vCPUs (AMD EPYC).", "pydefect, finite-size charge corrections, 29 runs: 2 to 3 s each on 4 vCPUs, summing to 70 s.", "Its runs, timed or not, include those on the perfect crystal, and the semilocal search for the defect's structures."]}}